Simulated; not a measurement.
{"formula": "YIr2Al3", "space_group": "P6/mmm", "property": "Bader charges", "method": {"name": "r²SCAN, with Bader's analysis of the density", "program": "our DFT code", "known_error": "In our tests on over 100 crystals, our DFT code's and VASP's mean charges of an element differed by 0.01 e in the median, and by about 0.3 e at most, in perchlorates, where our DFT code's match a calculation with all the electrons."}, "notes": ["A Bader charge is not an oxidation state: in a salt it's usually smaller, and in an alloy it also counts how the atoms share the space.", "Our own script averages the atoms' charges, and gives any maximum of the density on a bond between two like atoms of a non-metal or metalloid to those atoms.", "Electrons between the atoms, as in an electride, count as an atom's unless the density has a maximum there.", "The values leave out spin–orbit coupling."], "caution": "The crystal's structure or ground state is in some doubt; see the notes after the results.", "structure": {"cell": {"a": 5.388, "c": 4.071}, "sites": [["Y", "1a", 0, 0, 0], ["Ir", "2c", "1/3", "2/3", 0], ["Al", "3g", 0.5, 0, 0.5]], "relaxed_in": "r²SCAN", "starting_structure": "a calculated one from the Alexandria database"}, "values": {"mean_charges_e": {"Y": 1.67, "Ir": -3.42, "Al": 1.72}, "mean_basin_volumes_Å3": {"Y": 15.9, "Ir": 31.2, "Al": 8.0}}, "ground_state": {"method": "r²SCAN", "program": "our DFT code", "energy_above_hull_meV_per_atom": 87, "magnetic_order": "ferromagnetic", "kind_of_order_is_decided_in_this_method": false}, "notes_on_the_results": {"notes": ["The remaining notes are on the crystal's structure and ground state.", "The magnetic order is undecided, since the lowest states are too close to rank with confidence. DFT often gives a metal weak moments that the real one lacks, so this one's may not be real."]}, "run_times": {"this_property": ["Our DFT code, r²SCAN single point with Bader charges, 2 runs (6 atoms, 972 k-points, spin-polarised): 59 to 75 s each on 4 vCPUs (Intel Xeon)."]}}